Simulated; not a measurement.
{"formula": "SmMgIn", "space_group": "P-62m", "property": "a calculation that gave no result", "of": {"calculation": "a search for hops in a learned potential", "settings": {"ion": "In", "by": "vacancy"}}, "method": {"name": "a search for hops in a learned potential, for the crystal as relaxed in r²SCAN", "program": "UPET 0.3.1, and our DFT code"}, "notes": ["The remaining notes are on the crystal's structure and ground state.", "Sm is calculated as trivalent, with its 4f electrons held in the core, so their moment and levels are left out. Its PAW file is pslibrary's, regenerated with an added f projector that was set by agreement with VASP."], "caution": "The crystal's structure or ground state is in some doubt; see the notes after the results.", "structure": {"cell": {"a": 7.62, "c": 4.721}, "sites": [["Sm", "3f", 0.4319, 0, 0], ["Mg", "3g", 0.7588, 0, 0.5], ["In", "1a", 0, 0, 0], ["In", "2d", "1/3", "2/3", 0.5]], "relaxed_in": "r²SCAN", "starting_structure": "a measured one from the Crystallography Open Database"}, "ground_state": {"method": "r²SCAN", "program": "our DFT code", "energy_above_hull_meV_per_atom": 0, "magnetic_order_without_4f_moments": "none"}, "notes_on_the_results": {"notes": ["No barrier is given for In by vacancies, since the lowest path that was found between In's own sites needs a hop of 4.40 Å, while Mg's lie 2.95 Å from them, so that a cycle of jumps through those, which isn't tried, may be lower. So DFT had no sound path to calculate. The search ran in the learned potential PET-OMat, in a supercell of 54 atoms that repeats every 12.1 Å, with the crystal's lattice held. The vacancy and its saddles were then relaxed again in a cell of 324 atoms (20.4 Å), whose energies are given. The vacancy is lowest at In1. It is 0.13 eV higher at In2. Energies are counted from the vacancy's lowest form. The vacancy's hops are one from In2 to In2, of 4.40 Å along ⟨1 −1 0⟩, with its saddle at 2.80 eV; one from In1 to In2, of 4.99 Å, at 3.30 eV; one from In2 to In2, of 4.72 Å along c, at 3.31 eV; one from In1 to In1, of 4.72 Å along c, at 3.88 eV; one from In2 to In2, of 6.45 Å, at 4.03 eV. As the potential relaxes them, without DFT, the hops that it followed to a saddle cross the crystal in the ab plane at 2.80 eV, which fails a check and may be far off. That figure doesn't count as a value. Every barrier, place, length and energy here, but the perfect crystal's, comes from structures that the learned potential relaxed and DFT didn't. Within one search, any second potential only recalculates the energies, with no atom moved, and its figures aren't given here.", "The remaining notes are on the crystal's structure and ground state.", "Learned potentials relaxed some other structures of this formula and put them higher, and DFT didn't calculate them, so one may still be lower."]}, "run_times": {"this_calculation": ["The learned potential PET-OMat, relaxations and nudged elastic bands for a vacancy's hops, then single points of the smaller cell in MACE-MPA-0 (53 atoms, at least 5 paths, minima and saddles relaxed again with 323 atoms): 3.2 min on 16 vCPUs (AMD EPYC)."]}}